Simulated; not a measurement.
{"material": "amorphous Sc₀.₆Hf₀.₄O₁.₇ on GaN", "family": "amorphous insulators on GaN and silicon carbide", "design": {"channel": "GaN", "host": "Sc", "guest": "Hf", "share": 0.4, "nitrogen": 0}, "what": "one cell of amorphous Sc₀.₆Hf₀.₄O₁.₇", "formula": "Hf16Sc24O68", "method": "Quenched from the melt with the learned potential PET-MAD, which also gave the vibrations, and relaxed with its cell in r²SCAN (our DFT code). The gap with vibrations is from one snapshot, so its difference from the gap at rest is noisy. A gap is at Γ. It passes over one filled level for every 20 anions, and up to as many empty ones that are spread over fewer than ten atoms. The optical permittivity is from r²SCAN in VASP.", "check_against_measurements": {"summary": "Barriers for holes were compared with 18 photoemission values from three groups, mostly of simple oxides on GaN. A change of insulator within one group's values was 0.63 eV off, against 1.03 eV for predicting no change, but among the metal oxides alone it was hardly better than predicting no change. Barriers for electrons failed the same check (1.6 eV off, no better than no change), and oxynitrides, the interface's own dipole and the other properties are unchecked.", "properties": {"barrier for holes": {"bar": "missed, with an error in a change of 0.63 eV, where 0.5 was allowed and predicting no change gives 1.03", "least_change_taken_as_resolved": "0.65 eV"}}, "failed": {"barrier for electrons": "an error in a change of 1.63 eV, against a bar of 0.50 and 1.60 for predicting no change"}}, "caveats": ["The hybrid's gaps of these glasses can miss those of real films by about 2 eV either way. Silica's is 9.9 eV against a measured 8.9 (Afanas'ev and Stesmans, 2000), and MgO's barriers on GaN are 2.3 eV for holes and 0.1 for electrons, against a measured 1.2 and 2.8 (Supardan and colleagues, 2019)."], "caution": "Some of these results are doubtful; see the notes after them.", "quench_ps": 14.1, "partly_crystallised": false, "density_g_cm3": 5.74, "optical_permittivity_zz": 3.934, "gap_ev": {"r2scan": 4.462, "hse06": 5.686, "dielectric_dependent_pbe0": 6.495, "dielectric_dependent_pbe0_with_vibrations": 6.056}, "cations": {"Hf": {"anions_around": 6.25, "median_bond_angstrom": 2.097}, "Sc": {"anions_around": 5.75, "median_bond_angstrom": 2.098}}, "largest_force_left_ev_angstrom": 0.057, "structure_from_learned_potential": {"lattice_angstrom": [[11.369, 0.0, 0.0], [0.0, 11.369, 0.0], [0.0, 0.0, 11.369]], "sites_fractional": [["Sc", 0.2365, 0.4962, 0.0736], ["O", 0.7295, 0.5602, 0.2725], ["O", 0.0047, 0.4576, 0.7772], ["Sc", 0.7305, 0.948, 0.0587], ["Hf", 0.2547, 0.995, 0.05], ["Sc", 0.3307, 0.6477, 0.7048], ["O", 0.3957, 0.332, 0.7532], ["Sc", 0.0205, 0.0672, 0.188], ["Hf", 0.7139, 0.4404, 0.1372], ["O", 0.8692, 0.7247, 0.3854], ["Hf", 0.6991, 0.3227, 0.5421], ["O", 0.2365, 0.9875, 0.6718], ["O", 0.8741, 0.0416, 0.0829], ["Hf", 0.9821, 0.7254, 0.0923], ["Hf", 0.1315, 0.1288, 0.6643], ["Hf", 0.5889, 0.5649, 0.4127], ["Sc", 0.6764, 0.7089, 0.1776], ["O", 0.1883, 0.7013, 0.7847], ["Sc", 0.1786, 0.2477, 0.9656], ["O", 0.4875, 0.5507, 0.7989], ["O", 0.119, 0.6191, 0.0196], ["O", 0.5623, 0.8071, 0.0822], ["O", 0.5372, 0.2733, 0.916], ["Sc", 0.9507, 0.0115, 0.9253], ["O", 0.4347, 0.1943, 0.5829], ["O", 0.2466, 0.4275, 0.8916], ["Hf", 0.3714, 0.3676, 0.5722], ["O", 0.5946, 0.6797, 0.561], ["O", 0.2597, 0.507, 0.6118], ["O", 0.6013, 0.3083, 0.1521], ["O", 0.7909, 0.9067, 0.5024], ["O", 0.9004, 0.0583, 0.3241], ["O", 0.5673, 0.7308, 0.3294], ["O", 0.7596, 0.171, 0.4486], ["Sc", 0.5213, 0.928, 0.2293], ["O", 0.3717, 0.5997, 0.0028], ["O", 0.6251, 0.0797, 0.1326], ["O", 0.5799, 0.2917, 0.3937], ["O", 0.5668, 0.0452, 0.3763], ["Hf", 0.4255, 0.4192, 0.9055], ["O", 0.3395, 0.3419, 0.405], ["O", 0.7886, 0.931, 0.889], ["O", 0.321, 0.152, 0.9812], ["Sc", 0.1938, 0.5271, 0.4042], ["Sc", 0.1642, 0.3985, 0.7355], ["O", 0.807, 0.6391, 0.6928], ["O", 0.0257, 0.0285, 0.7683], ["Sc", 0.4698, 0.7961, 0.4854], ["O", 0.9692, 0.5903, 0.5317], ["Hf", 0.6357, 0.5762, 0.6977], ["O", 0.9471, 0.809, 0.711], ["O", 0.2779, 0.5036, 0.2434], ["Hf", 0.9375, 0.2112, 0.4179], ["O", 0.9032, 0.6346, 0.9415], ["O", 0.2376, 0.8141, 0.1106], ["Sc", 0.5306, 0.6893, 0.9487], ["O", 0.1948, 0.687, 0.3467], ["O", 0.0395, 0.4455, 0.3568], ["O", 0.1879, 0.0162, 0.2185], ["O", 0.4116, 0.7699, 0.8336], ["O", 0.7232, 0.4201, 0.7025], ["O", 0.4209, 0.9998, 0.1032], ["Hf", 0.5156, 0.1939, 0.7517], ["O", 0.0953, 0.0953, 0.0187], ["O", 0.4768, 0.0433, 0.815], ["O", 0.6372, 0.5726, 0.0495], ["O", 0.0349, 0.1197, 0.5229], ["O", 0.5397, 0.4463, 0.5645], ["Sc", 0.2528, 0.734, 0.9485], ["Sc", 0.8899, 0.4792, 0.6484], ["Sc", 0.9809, 0.3754, 0.1948], ["Sc", 0.6813, 0.1936, 0.2787], ["O", 0.5105, 0.5214, 0.2572], ["O", 0.3778, 0.8502, 0.3246], ["Hf", 0.4797, 0.1746, 0.0719], ["Sc", 0.9866, 0.4875, 0.9497], ["O", 0.3451, 0.7842, 0.6065], ["Hf", 0.8335, 0.7617, 0.8459], ["O", 0.8171, 0.3344, 0.2746], ["Hf", 0.8504, 0.8924, 0.3321], ["O", 0.707, 0.8913, 0.2409], ["O", 0.1164, 0.2409, 0.8077], ["O", 0.3743, 0.3623, 0.0706], ["Hf", 0.8914, 0.5503, 0.3704], ["Sc", 0.8748, 0.7433, 0.5687], ["O", 0.7478, 0.4998, 0.4818], ["Sc", 0.4432, 0.1723, 0.4058], ["O", 0.416, 0.1945, 0.2346], ["O", 0.8608, 0.4033, 0.0483], ["O", 0.0044, 0.8561, 0.2271], ["O", 0.4048, 0.6124, 0.439], ["O", 0.2452, 0.9108, 0.8915], ["O", 0.6594, 0.1784, 0.652], ["O", 0.0125, 0.8448, 0.9402], ["Sc", 0.3831, 0.66, 0.2774], ["O", 0.9504, 0.5817, 0.1941], ["O", 0.8125, 0.7806, 0.079], ["O", 0.8839, 0.3316, 0.5451], ["Sc", 0.6635, 0.0281, 0.5328], ["Sc", 0.1945, 0.8492, 0.2761], ["Hf", 0.3903, 0.916, 0.7306], ["O", 0.6612, 0.7068, 0.8323], ["O", 0.0345, 0.2255, 0.2641], ["O", 0.5204, 0.9335, 0.5971], ["Sc", 0.1065, 0.8671, 0.7716], ["O", 0.2059, 0.2841, 0.6061], ["O", 0.0978, 0.3783, 0.0608], ["Sc", 0.4181, 0.3776, 0.2457]]}, "structure_after_r2scan": {"lattice_angstrom": [[11.165, -0.303, -0.245], [-0.303, 11.666, -0.011], [-0.245, -0.011, 11.17]], "sites_fractional": [["Sc", 0.2327, 0.5119, 0.0498], ["O", 0.7334, 0.5533, 0.2518], ["O", 0.0053, 0.4614, 0.7846], ["Sc", 0.7402, 0.9388, 0.073], ["Hf", 0.2532, 0.9993, 0.0511], ["Sc", 0.3141, 0.6305, 0.7214], ["O", 0.3931, 0.3287, 0.7472], ["Sc", 0.0345, 0.0722, 0.208], ["Hf", 0.6853, 0.4344, 0.1233], ["O", 0.8356, 0.73, 0.3747], ["Hf", 0.7083, 0.3185, 0.5479], ["O", 0.2325, 0.9739, 0.6597], ["O", 0.8881, 0.0425, 0.0859], ["Hf", 0.0001, 0.7345, 0.0935], ["Hf", 0.1426, 0.1245, 0.6647], ["Hf", 0.5813, 0.5359, 0.3985], ["Sc", 0.7073, 0.7232, 0.2156], ["O", 0.1782, 0.7191, 0.776], ["Sc", 0.1833, 0.2462, 0.9846], ["O", 0.4782, 0.5529, 0.7858], ["O", 0.109, 0.623, 0.9996], ["O", 0.6179, 0.7823, 0.0697], ["O", 0.5342, 0.261, 0.9126], ["Sc", 0.9499, 0.0108, 0.9262], ["O", 0.4121, 0.1899, 0.5757], ["O", 0.2704, 0.4909, 0.8623], ["Hf", 0.3579, 0.3643, 0.5665], ["O", 0.6235, 0.6723, 0.5479], ["O", 0.2515, 0.503, 0.6003], ["O", 0.6278, 0.2765, 0.1405], ["O", 0.7867, 0.9125, 0.5092], ["O", 0.876, 0.0826, 0.314], ["O", 0.5606, 0.6964, 0.3165], ["O", 0.7708, 0.1701, 0.471], ["Sc", 0.5256, 0.9411, 0.2422], ["O", 0.3634, 0.652, 0.0598], ["O", 0.6353, 0.0638, 0.1369], ["O", 0.5959, 0.2877, 0.3979], ["O", 0.5662, 0.0546, 0.3804], ["Hf", 0.4417, 0.4149, 0.899], ["O", 0.339, 0.3276, 0.3948], ["O", 0.7841, 0.9217, 0.8985], ["O", 0.325, 0.1477, 0.9852], ["Sc", 0.2054, 0.541, 0.4005], ["Sc", 0.1601, 0.3971, 0.7386], ["O", 0.8091, 0.6305, 0.7049], ["O", 0.0318, 0.0363, 0.77], ["Sc", 0.4823, 0.7742, 0.4869], ["O", 0.9573, 0.6138, 0.5284], ["Hf", 0.6325, 0.5673, 0.6937], ["O", 0.9255, 0.8184, 0.6976], ["O", 0.2637, 0.5009, 0.2297], ["Hf", 0.9457, 0.225, 0.4269], ["O", 0.8796, 0.6505, 0.9667], ["O", 0.1751, 0.8254, 0.1122], ["Sc", 0.5305, 0.6835, 0.9471], ["O", 0.2084, 0.6938, 0.3329], ["O", 0.0386, 0.454, 0.364], ["O", 0.216, 0.0252, 0.2274], ["O", 0.4044, 0.7655, 0.8457], ["O", 0.7257, 0.421, 0.705], ["O", 0.4267, 0.9822, 0.0952], ["Hf", 0.5005, 0.1859, 0.7446], ["O", 0.0994, 0.0964, 0.0298], ["O", 0.4679, 0.0345, 0.8053], ["O", 0.5817, 0.5054, 0.9951], ["O", 0.0351, 0.1141, 0.5236], ["O", 0.5354, 0.444, 0.5616], ["Sc", 0.2453, 0.7494, 0.9489], ["Sc", 0.8946, 0.4913, 0.6462], ["Sc", 0.9859, 0.3759, 0.1997], ["Sc", 0.7071, 0.1839, 0.2828], ["O", 0.5226, 0.4684, 0.238], ["O", 0.3945, 0.8422, 0.3261], ["Hf", 0.4979, 0.157, 0.0648], ["Sc", 0.9662, 0.5003, 0.9531], ["O", 0.3606, 0.7541, 0.6068], ["Hf", 0.8306, 0.7647, 0.8413], ["O", 0.835, 0.3212, 0.2893], ["Hf", 0.8592, 0.9104, 0.3466], ["O", 0.6953, 0.8949, 0.2653], ["O", 0.1449, 0.2424, 0.8152], ["O", 0.3411, 0.3682, 0.0427], ["Hf", 0.8943, 0.5598, 0.3653], ["Sc", 0.8293, 0.7392, 0.5608], ["O", 0.7506, 0.49, 0.4725], ["Sc", 0.4488, 0.1825, 0.3968], ["O", 0.4213, 0.1983, 0.2163], ["O", 0.8491, 0.4178, 0.061], ["O", 0.0331, 0.9081, 0.3121], ["O", 0.4012, 0.5827, 0.4176], ["O", 0.2421, 0.9135, 0.8917], ["O", 0.6482, 0.1782, 0.6562], ["O", 0.0027, 0.8455, 0.9272], ["Sc", 0.3772, 0.6635, 0.2531], ["O", 0.9701, 0.6037, 0.2037], ["O", 0.8589, 0.8185, 0.1511], ["O", 0.8972, 0.3381, 0.557], ["Sc", 0.6639, 0.0303, 0.5402], ["Sc", 0.2029, 0.8648, 0.2958], ["Hf", 0.3851, 0.8986, 0.723], ["O", 0.6541, 0.7054, 0.8235], ["O", 0.0525, 0.2335, 0.2708], ["O", 0.5216, 0.9201, 0.5937], ["Sc", 0.0938, 0.8697, 0.7602], ["O", 0.19, 0.2881, 0.6003], ["O", 0.0886, 0.3883, 0.044], ["Sc", 0.379, 0.3685, 0.2273]]}, "notes_on_the_results": {"known_limit": "Against 12 measured cases on GaN and SiC, ten of this method's conduction edges were within about 0.8 eV, as often high as low. MgO's was about 3 eV too low, and that of an oxide of Al and Ti 1.5 eV too high. So a change in the barrier for electrons between insulators was no better than predicting none. "}, "run_times": ["r²SCAN and HSE06 on the channel's crystal in our DFT code (4 atoms): 11 s on 16 vCPUs (Intel Xeon).", "melt, quench and vibrations of the glass with PET-MAD, 6 runs (108 atoms): 1,511 to 1,806 s each on 4 vCPUs (AMD EPYC).", "r²SCAN relaxation of the glass in our DFT code, 6 runs (108 atoms): 99 to 429 s each on 16 vCPUs (AMD EPYC).", "levels of the glass in our DFT code, once with HSE06 and twice with dielectric-dependent PBE0, 6 runs (108 atoms): 391 to 631 s each on 16 vCPUs (AMD EPYC).", "melt and quench of the insulator on the channel with PET-MAD, 10 runs (285 atoms): 765 to 2,555 s each on 16 vCPUs (AMD EPYC, Intel Xeon).", "r²SCAN relaxation of the stack in our DFT code, 10 runs (375 atoms): 381 to 980 s each on 16 vCPUs (AMD EPYC, Intel Xeon)."]}